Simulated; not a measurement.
{"formula": "Hf4NiGa", "space_group": "I422", "property": "relaxed structure and formation energy", "method": {"name": "r²SCAN", "program": "dft", "known_error": "On alloys and other crystals with few anions or none in our tests, it missed measured formation enthalpies by 0.05 eV per atom and volumes by 1.5% on average. Its competing phases and elements may have used any of our builds. Put on one zero, their energies agreed within 0.13 meV per atom in nine of ten, but about one magnetic run in fifty ended in another state."}, "notes": ["A learned potential took the relaxation's first steps, and DFT finished it. No distortion of lower symmetry was looked for, except any that an order of spins or orbitals brings, so the crystal may be unstable against one.", "The values with spin–orbit coupling rest on a further run, with no atom moved. All the others leave it out.", "The hull is built from a list of measured and predicted phases of these elements, in the same method. Most of those were relaxed by a learned potential and then loosely by DFT, which in a few left the potential's cell as it was.", "In our tests the cohesive energies of 22 transition metals missed by 0.4 eV per atom on average, and a compound carries its elements' errors in proportion.", "The states at the Fermi level are averaged over about 0.1 eV.", "The formation energy is relative to hcp Hf, ferromagnetic fcc Ni and α-Ga."], "structure": {"cell": {"a": 6.582, "c": 5.169}, "sites": [["Hf", "8j", 0.1579, 0.6579, 0.25], ["Ni", "2a", 0, 0, 0], ["Ga", "2b", 0, 0, 0.5]], "relaxed_in": "r²SCAN", "before_relaxation": {"source": "a calculated one from the Open Quantum Materials Database", "space_group": "I422", "cell": {"a": 6.628, "c": 5.142}, "sites": [["Hf", "8j", 0.1573, 0.6573, 0.25], ["Ni", "2a", 0, 0, 0], ["Ga", "2b", 0, 0, 0.5]]}}, "values": {"formation_energy_eV_per_atom": -0.348, "energy_above_hull_meV_per_atom": 54, "cohesive_energy_eV_per_atom": 5.84, "band_gap_eV": 0.0, "states_at_fermi_level_per_eV_per_atom": 0.99, "unenhanced_sommerfeld_coefficient_mJ_per_K2_per_mol_of_atoms": 2.33, "density_g_per_cm3": 12.49, "volume_Å3_per_atom": 18.66, "magnetic_order": "none", "formation_energy_with_spin_orbit_eV_per_atom": -0.352, "band_gap_with_spin_orbit_eV": 0.0, "states_at_fermi_level_with_spin_orbit_per_eV_per_atom": 1.0, "dimensions_of_bonding": 3, "is_polar": false, "nearest_neighbours_Å": {"Ni–Ga": 2.58, "Hf–Ga": 2.8}, "neighbours": {"Hf": "2 Ga at 2.80 Å, 2 Ni at 2.80 Å and 11 Hf at 2.94 to 3.51 Å", "Ni": "2 Ga at 2.58 Å and 8 Hf at 2.80 Å", "Ga": "2 Ni at 2.58 Å and 8 Hf at 2.80 Å"}, "lowest_mixture_of_other_formulas": [{"formula": "Hf6NiGa2", "space_group": "P-62m", "share_of_atoms": 0.75, "formation_energy_eV_per_atom": -0.425, "structure_is_by_analogy": true}, {"formula": "HfNi", "space_group": "Cmcm", "share_of_atoms": 0.167, "formation_energy_eV_per_atom": -0.5, "structure_is_from": "the Materials Project"}, {"formula": "Hf", "share_of_atoms": 0.083}], "energy_above_that_mixture_meV_per_atom": 54}, "notes_on_the_results": {"notes": ["Another structure of this formula, one from Alexandria in space group P4/mcc, lies 28 meV per atom below the crystal. That structure has a formation energy of −0.376 eV per atom and 18.7 Å³ per atom, and is listed with 12 atoms in its primitive cell. On its own mesh of k-points, that structure's gap is zero in r²SCAN.", "No lower state came from starting with parallel or opposed spins."]}, "run_times": {"relaxation_and_ground_state": ["The learned potential PET-OMat, first guess at the structure, which DFT may not use (6 atoms): 10 s on 4 vCPUs (AMD EPYC).", "r²SCAN single point, 17 runs: from 17 s (6 atoms, 320 k-points, light settings) to 2.0 min (6 atoms, 7×7×7 k-mesh, spin-polarised, light settings) on 4 vCPUs (Intel Xeon), summing to 15 min.", "r²SCAN relaxation (6 atoms, 320 k-points, 5 steps): 31 s on 4 vCPUs (Intel Xeon).", "r²SCAN single point with band energies (6 atoms, 360 k-points, bands at 216 k-points): 52 s on 4 vCPUs (Intel Xeon).", "r²SCAN single point with density of states (6 atoms, 6×6×6 k-mesh, 12×12×12 k-mesh for the density of states): 29 s on 4 vCPUs (Intel Xeon).", "r²SCAN+SOC single point with density of states (6 atoms, 6×6×6 k-mesh, 12×12×12 k-mesh for the density of states): 43 s on 16 vCPUs (Intel Xeon).", "Together these used 78 vCPU-minutes."]}}